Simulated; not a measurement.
{"formula": "Ag2InAlO4", "space_group": "P-3m1", "property": "point defect", "of": {"defect": "Sn on In's site"}, "method": {"name": "HSE06 supercell at one k-point, with the atoms held where r²SCAN left them after a search in PBEsol, and corrected for its size", "program": "VASP 6.6.1, with our DFT code for the band gap and the permittivities, and pydefect 0.10.1 for the correction"}, "notes": ["Charges from +1 to −1 were calculated, in a supercell of 96 atoms whose images lie 10.6 Å apart. There, at one mean-value k-point, away from Γ, VASP relaxed ten defect structures with PBEsol, and then, with r²SCAN, the best at each charge that the defect held. A relaxation stops, often at its first step in the second functional, once it is predicted to gain under 4 meV more in the first or 8 meV in the second, and that gain is counted. One that runs out of steps may have up to 50 meV left. The size correction (after Kumagai and Oba) uses a static permittivity of 7.8 to 10.8 by axis.", "Only the nearest neighbours are listed, so longer bonds may be left out.", "A shallow level's depth isn't the hybrid's own, since the model takes its mass and permittivity from the study in r²SCAN.", "The remaining notes are on the crystal's structure and ground state.", "r²SCAN puts Cu's and Ag's filled d levels too high, so such a compound's gap is typically 0.8 to 1.5 eV too narrow, and can close."], "caution": "Some of these results are doubtful; see the notes after them.", "values": {"host_band_gap_eV": 2.04, "stable_charges": [1, 0], "transition_levels": [{"charges": "+1/0", "above_valence_band_eV": 1.99, "below_conduction_band_eV": 0.06, "kind": "shallow donor"}]}, "structure": {"cell": {"a": 3.071, "c": 12.557}, "sites": [["Ag", "2d", "1/3", "2/3", 0.2604], ["In", "1a", 0, 0, 0], ["Al", "1b", 0, 0, 0.5], ["O", "2d", "1/3", "2/3", 0.094], ["O", "2d", "1/3", "2/3", 0.4279]], "relaxed_in": "r²SCAN", "starting_structure": "a calculated one from the Open Quantum Materials Database"}, "ground_state": {"method": "r²SCAN", "program": "our DFT code", "energy_above_hull_meV_per_atom": 96, "magnetic_order": "none"}, "notes_on_the_results": {"notes": ["VASP then ran HSE06 on two of the defect's structures and on the perfect cell, with the atoms held. Those are the states that were stable in r²SCAN or might become so, and the hybrid hasn't tested any other charge. The valence-band top is the perfect cell's highest level, moved by r²SCAN's step from its k-point to the true top, and the gap of 2.0 eV is HSE06's by our DFT code.", "As the Fermi level rises through the gap, the defect's charge goes from +1 to 0. (+1/0) is shallow: no deeper state of its electron was found, and a hydrogen-like model with a calculated band mass of 0.39 free-electron masses binds it by roughly 0.057 eV. No negative state was found to be stable in the gap.", "Counting from the valence-band top, the study from r²SCAN's energies, in the same gap, has (+1/0) shallow, about 0.057 eV from the conduction-band bottom by a hydrogen-like model.", "At a charge of +1, it has 6 O at 2.06 Å, where In had 6 O at 2.13 Å.", "In HSE06 some of the charge is in a band at a charge of 0, so that state is left out.", "At a charge of −1 the extra electrons spread widely from each of the search's usual starting structures that settled in PBEsol, whose conduction band lies too low. So four distorted starting structures were relaxed again at a k-point where that band lies 0.79 eV higher. None gave a settled structure with those electrons localised in the gap. A DX centre isn't ruled out.", "These further numbers aren't settled. A state at a charge of 0 isn't counted, since some of the charge is in a band. If it is counted, then by HSE06's own states, at +1 and 0, (+1/0) lies 0.09 eV inside the conduction band. The energy of so spread an electron depends on the cell. At its one k-point, the perfect crystal's lowest empty level lies 0.48 eV above the conduction-band bottom, and the electron gains up to 0.11 eV by exchange with itself."], "on_the_method": {"known_error": "Twenty donors' levels were 0.13 eV from measured ones on average, but the eight deeper than 0.1 eV were 0.3 off and the worst 1.2."}}, "run_times": {"this_property": ["Our DFT code, r²SCAN single point (8 atoms, 144 k-points): 8 s on 4 vCPUs (Intel Xeon).", "Our DFT code, HSE06 single point with band energies (8 atoms, 225 k-points, bands at 2 k-points): 27 s on 16 vCPUs (AMD EPYC).", "Our DFT code, r²SCAN single point with band energies (8 atoms, 225 k-points, bands at 4 k-points): 9 s on 4 vCPUs (Intel Xeon).", "Our DFT code, r²SCAN DFPT Γ-point phonons, permittivity and Born charges with their ground state (8 atoms, 225 k-points, further k-points of its own for the field's response): 31 s on 16 vCPUs (AMD EPYC).", "pydefect, finite-size charge corrections, 10 runs: 2 to 3 s each on 4 vCPUs, summing to 28 s.", "Its runs, timed or not, include those on the perfect crystal, and the semilocal search for the defect's structures."]}}